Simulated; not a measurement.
{"material": "amorphous SiO₂/largely crystalline HfO₂ with an oxide layer of 75% Y and 25% Sc", "family": "dipole layers between amorphous silica and largely crystalline hafnia", "design": {"dopant": "Y", "codopant": "Sc", "share": 25}, "added_cations_1e14_per_cm2": {"Sc": 1.81, "Y": 5.44}, "method": "Learned potentials made this structure. NEP89 quenched the two films, and PET-MAD relaxed them, and then, with every mass set to 25 u, melted the middle of the stack at 5000 K, held it at 3200 K for 4.5 ps, cooled it to 1400 K in 9 ps and then to 100 K, and relaxed it. r²SCAN at 500 eV (PAW, Γ point, dipole correction) then relaxed it for up to 12 steps, towards 0.12 eV/Å. Atoms tagged 0 stayed where the potentials put them, and those tagged 2 moved as one body. The undoped stacks' and crystalline oxides' values were calculated beforehand in the DFT code, with the same PAW files. A threshold shift is the vacuum step of a blank, which is the same stack with a layer of HfO₂, less this stack's.", "check_against_measurements": "This method missed its check: for six elements, differences between mean shifts were 0.32 V off, where 0.25 was allowed and predicting no change gives 0.44. That supports a large change's direction, and not its size. The other quantities are unchecked. Measured with Sc alone, in other stacks: −0.05 V for a whole film of its oxide, with fixed charge taken out (Adachi et al., ECS Transactions 11(4), 157, 2007). Measured with Y alone, in other stacks: −0.14 V for 0.1 nm of its oxide, and −0.22 V for 0.7 nm (Zheng et al., IEEE Transactions on Electron Devices, 2022).", "limits": "There is no silicon channel, gate metal or fixed charge, and the layer was put at the interface by hand. The potentials have no explicit long-range electrostatics. PET-MAD's energies favour large dipoles more than r²SCAN's do, so it probably exaggerates differences between layers. The slab's free faces can set its gap. The melt's height is fixed by an assumed volume for each oxide, which the added thickness mostly repeats.", "note": "This is one small glass. Its step scatters from glass to glass by 0.6 to 1.2 V, depending on the layer, so only the mean of many is a prediction. A state's shares are as the DFT code divides it among the atoms, and another division would give other shares.", "zero_of_the_shifts": "The blank only adds HfO₂ to HfO₂, which should shift nothing, yet its vacuum step lies 0.26 ± 0.05 V from that of the stack with no layer, for an unknown cause. So the zero of these shifts is unsure by about that much, and those from the blank were mostly more negative than the measured ones.", "threshold_shift_of_all_cells_V": {"mean": -0.371, "standard_error": 0.071, "cells": 128, "mean_from_the_stack_with_no_layer": -0.106}, "r2SCAN": {"vacuum_step_hafnia_less_silica_eV": -0.902, "slab_gap_eV": 4.371, "highest_filled_state_shares": {"Si": 0.0, "O": 0.95, "Hf": 0.05, "Y": 0.0, "Sc": 0.0}, "lowest_empty_state_shares": {"Si": 0.0, "O": 0.4, "Hf": 0.53, "Y": 0.06, "Sc": 0.01}, "threshold_shift_V": -0.494, "largest_force_left_eV_per_angstrom": 0.083, "dopants": {"Sc": {"effective_coordination_number": 4.84, "oxygen_bond_angstrom": 2.087, "share_of_its_oxygens_on_Si": 0.7, "share_of_its_oxygens_on_Hf": 0.2}, "Y": {"effective_coordination_number": 5.36, "oxygen_bond_angstrom": 2.286, "share_of_its_oxygens_on_Si": 0.37, "share_of_its_oxygens_on_Hf": 0.63}}, "Si_O_Si_bridges": 41, "oxygens_on_one_Si": 14, "O_O_bonds": 0}, "structure_from_the_learned_potentials": {"cell_angstrom": [10.5, 10.5, 29.0], "elements": "Si O O Si O O O O O O O O O O Si O O O O Si O Si O Si O O O Si O O Si O Si Si O O O O O Si O O Si Si Si Si Si O O O O O O Si Si O O O Si Si Si Si O O O O O O Si Si O O O O Hf O O Hf Hf O O Hf O O O O O Hf Hf O O Hf Hf O O Hf O O O O O Hf O O O Hf Hf Hf O O Hf O O O Hf O O O O O O O O Hf O Hf Hf Hf Hf O O O O O O O O Hf Hf Hf Hf O O O Y Sc O Y O Sc Y O O Y Y O O O O Y O O O O", "tags": "10011111001101001000000010101101100110010001010000011001001111001111100122122122222111111222112121112121222112121222112211221121211122121222111111111111111111111111", "positions_angstrom": [[5.786, 5.812, 9.815], [6.033, 1.217, 6.29], [3.886, 8.082, 8.606], [3.9, 6.344, 12.267], [0.311, 2.87, 11.128], [10.45, 7.968, 11.72], [10.304, 0.62, 9.747], [6.454, 4.405, 10.3], [4.447, 2.524, 8.016], [1.002, 2.716, 5.253], [4.58, 7.621, 12.949], [7.46, 2.063, 11.142], [8.086, 0.843, 7.975], [1.461, 7.717, 9.684], [3.244, 1.565, 8.546], [6.092, 9.52, 7.822], [4.116, 5.1, 13.286], [9.304, 9.105, 8.024], [6.905, 5.936, 6.018], [1.547, 9.244, 5.857], [5.449, 5.414, 8.269], [9.769, 4.477, 8.485], [0.288, 3.91, 7.385], [2.596, 6.413, 5.98], [6.22, 1.066, 13.412], [10.462, 9.365, 5.577], [8.094, 9.638, 10.128], [6.982, 0.121, 6.992], [8.978, 7.1, 13.905], [6.761, 7.144, 9.996], [2.14, 1.703, 5.868], [8.657, 4.428, 11.458], [3.281, 7.095, 16.894], [4.805, 9.402, 8.793], [7.857, 9.764, 5.924], [8.712, 3.364, 9.121], [2.898, 6.662, 18.446], [8.753, 5.523, 7.795], [1.642, 5.239, 5.382], [2.017, 10.046, 12.921], [5.622, 3.816, 6.117], [9.032, 7.354, 5.961], [8.516, 5.862, 6.231], [7.607, 1.581, 12.722], [4.952, 2.414, 6.466], [0.936, 1.44, 10.682], [9.152, 8.893, 6.389], [4.192, 6.049, 5.96], [2.104, 0.169, 5.316], [2.278, 7.878, 5.275], [9.487, 4.816, 5.37], [2.408, 1.685, 9.958], [1.231, 0.808, 12.165], [5.515, 5.344, 6.633], [2.284, 7.912, 8.357], [5.449, 9.405, 10.302], [2.138, 6.531, 7.535], [2.01, 1.713, 7.504], [9.007, 10.378, 9.005], [1.478, 7.808, 11.285], [10.328, 4.41, 11.311], [7.76, 3.494, 10.431], [3.814, 0.082, 8.384], [1.738, 9.137, 7.46], [0.059, 5.062, 9.816], [8.125, 2.891, 13.55], [2.046, 6.968, 15.848], [3.342, 10.291, 13.807], [6.89, 8.661, 10.654], [0.465, 4.179, 5.795], [3.65, 2.209, 5.518], [8.796, 0.478, 12.996], [7.288, 10.092, 23.681], [2.04, 3.081, 23.698], [7.154, 8.155, 19.606], [2.041, 10.085, 23.686], [4.484, 6.578, 23.747], [2.123, 8.389, 19.59], [5.913, 3.081, 22.207], [9.728, 3.085, 23.744], [7.288, 3.088, 23.674], [0.668, 10.086, 22.214], [9.73, 6.588, 23.738], [8.531, 8.668, 18.144], [0.872, 9.37, 13.893], [0.836, 9.964, 20.168], [9.546, 7.01, 16.385], [2.769, 2.293, 16.587], [7.312, 4.98, 19.606], [2.04, 6.588, 23.697], [4.484, 3.076, 23.742], [0.67, 3.087, 22.223], [1.598, 4.814, 19.223], [6.157, 3.174, 20.083], [10.053, 4.836, 21.929], [0.485, 1.215, 19.37], [2.076, 8.333, 21.735], [8.423, 1.867, 16.209], [6.02, 8.265, 17.939], [6.534, 3.682, 16.035], [7.325, 8.335, 21.729], [5.06, 4.883, 15.02], [10.051, 8.337, 21.923], [0.895, 6.685, 20.048], [2.08, 4.838, 21.741], [8.583, 8.336, 23.311], [3.332, 1.328, 23.32], [7.27, 1.568, 19.564], [3.655, 9.609, 19.509], [7.326, 4.843, 21.725], [8.354, 3.898, 16.794], [4.483, 10.078, 23.745], [6.948, 9.595, 15.607], [9.729, 10.086, 23.737], [8.579, 1.336, 23.308], [7.323, 1.336, 21.723], [1.572, 0.984, 17.809], [6.023, 6.509, 20.08], [10.052, 1.339, 21.924], [4.797, 1.329, 21.923], [6.366, 10.099, 19.99], [8.597, 6.621, 19.782], [4.802, 4.832, 21.932], [3.332, 8.328, 23.32], [6.517, 0.872, 17.795], [4.89, 9.883, 18.06], [8.58, 4.836, 23.312], [8.359, 10.384, 16.981], [5.914, 10.082, 22.212], [0.768, 3.105, 20.048], [4.172, 3.087, 15.358], [9.923, 10.258, 15.866], [2.076, 1.34, 21.735], [4.8, 8.33, 21.929], [0.054, 5.12, 18.071], [7.29, 6.587, 23.691], [8.277, 3.297, 18.763], [0.671, 6.586, 22.22], [5.919, 6.582, 22.217], [3.335, 4.829, 23.325], [9.996, 7.087, 18.307], [2.6, 3.786, 17.878], [9.547, 4.4, 15.227], [9.08, 0.795, 18.861], [7.387, 7.287, 16.085], [8.423, 4.985, 13.538], [6.807, 5.75, 14.505], [5.39, 9.431, 13.535], [4.141, 0.814, 16.749], [9.245, 8.823, 12.952], [5.943, 1.673, 15.636], [2.278, 6.574, 12.01], [7.154, 8.698, 12.251], [0.348, 6.249, 14.756], [1.57, 9.752, 16.082], [3.57, 8.724, 16.878], [1.459, 1.644, 15.279], [2.377, 9.123, 11.63], [4.577, 6.281, 16.311], [9.947, 1.684, 14.558], [4.501, 6.027, 10.764], [0.104, 5.008, 12.769], [7.483, 5.576, 17.625], [0.904, 8.536, 17.986]]}, "structure_after_r2SCAN": {"cell_angstrom": [10.5, 10.5, 29.0], "elements": "Si O O Si O O O O O O O O O O Si O O O O Si O Si O Si O O O Si O O Si O Si Si O O O O O Si O O Si Si Si Si Si O O O O O O Si Si O O O Si Si Si Si O O O O O O Si Si O O O O Hf O O Hf Hf O O Hf O O O O O Hf Hf O O Hf Hf O O Hf O O O O O Hf O O O Hf Hf Hf O O Hf O O O Hf O O O O O O O O Hf O Hf Hf Hf Hf O O O O O O O O Hf Hf Hf Hf O O O Y Sc O Y O Sc Y O O Y Y O O O O Y O O O O", "tags": "10011111001101001000000010101101100110010001010000011001001111001111100122122122222111111222112121112121222112121222112211221121211122121222111111111111111111111111", "positions_angstrom": [[5.766, 5.802, 9.807], [6.033, 1.217, 6.29], [3.886, 8.082, 8.606], [3.829, 6.304, 12.198], [0.283, 2.834, 11.066], [10.367, 7.914, 11.626], [10.3, 0.596, 9.712], [6.434, 4.394, 10.293], [4.447, 2.524, 8.016], [1.002, 2.716, 5.253], [4.516, 7.562, 12.902], [7.417, 2.014, 10.99], [8.086, 0.843, 7.975], [1.408, 7.676, 9.634], [3.244, 1.565, 8.546], [6.092, 9.52, 7.822], [4.024, 5.028, 13.163], [9.304, 9.105, 8.024], [6.905, 5.936, 6.018], [1.547, 9.244, 5.857], [5.449, 5.414, 8.269], [9.769, 4.477, 8.485], [0.288, 3.91, 7.385], [2.596, 6.413, 5.98], [6.145, 0.981, 13.207], [10.462, 9.365, 5.577], [8.078, 9.619, 10.118], [6.982, 0.121, 6.992], [8.898, 7.038, 13.771], [6.747, 7.125, 9.98], [2.14, 1.703, 5.868], [8.659, 4.38, 11.369], [3.267, 7.043, 16.684], [4.805, 9.402, 8.793], [7.857, 9.764, 5.924], [8.701, 3.35, 9.054], [2.872, 6.626, 18.233], [8.753, 5.523, 7.795], [1.642, 5.239, 5.382], [1.945, 9.998, 12.835], [5.622, 3.816, 6.117], [9.032, 7.354, 5.961], [8.516, 5.862, 6.231], [7.536, 1.526, 12.568], [4.952, 2.414, 6.466], [0.925, 1.414, 10.639], [9.152, 8.893, 6.389], [4.192, 6.049, 5.96], [2.104, 0.169, 5.316], [2.278, 7.878, 5.275], [9.487, 4.816, 5.37], [2.407, 1.671, 9.952], [1.18, 0.786, 12.127], [5.515, 5.344, 6.633], [2.284, 7.912, 8.357], [5.438, 9.395, 10.301], [2.138, 6.531, 7.535], [2.01, 1.713, 7.504], [8.992, 10.368, 9.0], [1.404, 7.778, 11.226], [10.329, 4.371, 11.251], [7.735, 3.468, 10.351], [3.814, 0.082, 8.384], [1.738, 9.137, 7.46], [0.076, 5.056, 9.787], [7.988, 2.843, 13.417], [2.051, 6.892, 15.632], [3.241, 10.211, 13.762], [6.874, 8.639, 10.633], [0.465, 4.179, 5.795], [3.65, 2.209, 5.518], [8.75, 0.458, 12.842], [7.204, 10.05, 23.41], [1.956, 3.038, 23.427], [7.1, 8.112, 19.352], [1.957, 10.043, 23.415], [4.4, 6.535, 23.476], [2.082, 8.351, 19.343], [5.829, 3.039, 21.936], [9.644, 3.042, 23.473], [7.204, 3.046, 23.404], [0.584, 10.044, 21.944], [9.646, 6.546, 23.467], [8.516, 8.655, 17.954], [0.797, 9.277, 13.757], [0.762, 9.903, 19.902], [9.512, 6.989, 16.187], [2.747, 2.25, 16.37], [7.21, 4.947, 19.351], [1.956, 6.546, 23.426], [4.4, 3.033, 23.471], [0.586, 3.045, 21.952], [1.544, 4.766, 18.978], [6.075, 3.128, 19.808], [9.969, 4.793, 21.658], [0.454, 1.173, 19.137], [1.993, 8.291, 21.464], [8.386, 1.838, 16.016], [6.003, 8.227, 17.673], [6.482, 3.64, 15.9], [7.241, 8.293, 21.459], [5.02, 4.813, 14.868], [9.967, 8.295, 21.652], [0.828, 6.646, 19.786], [1.996, 4.796, 21.471], [8.499, 8.294, 23.041], [3.248, 1.286, 23.049], [7.219, 1.532, 19.314], [3.591, 9.594, 19.253], [7.242, 4.801, 21.455], [8.329, 3.847, 16.616], [4.399, 10.036, 23.474], [6.936, 9.549, 15.382], [9.646, 10.044, 23.467], [8.496, 1.294, 23.038], [7.239, 1.294, 21.452], [1.542, 0.937, 17.583], [5.941, 6.479, 19.813], [9.968, 1.297, 21.654], [4.713, 1.287, 21.652], [6.288, 10.055, 19.727], [8.522, 6.565, 19.554], [4.718, 4.79, 21.661], [3.248, 8.285, 23.049], [6.491, 0.826, 17.551], [4.863, 9.84, 17.829], [8.496, 4.793, 23.041], [8.338, 10.349, 16.768], [5.83, 10.039, 21.941], [0.711, 3.07, 19.786], [4.147, 3.012, 15.133], [9.901, 10.268, 15.66], [1.992, 1.298, 21.464], [4.716, 8.287, 21.658], [0.006, 5.078, 17.818], [7.206, 6.545, 23.42], [8.244, 3.273, 18.575], [0.587, 6.544, 21.949], [5.835, 6.54, 21.946], [3.251, 4.787, 23.054], [9.941, 7.052, 18.108], [2.558, 3.764, 17.628], [9.509, 4.336, 15.046], [9.04, 0.784, 18.629], [7.362, 7.236, 15.846], [8.37, 4.943, 13.403], [6.745, 5.677, 14.312], [5.317, 9.382, 13.476], [4.109, 0.764, 16.528], [9.193, 8.788, 12.885], [5.928, 1.646, 15.426], [2.213, 6.56, 11.954], [7.11, 8.655, 12.225], [0.318, 6.206, 14.612], [1.56, 9.715, 15.896], [3.563, 8.666, 16.643], [1.417, 1.672, 15.07], [2.304, 9.105, 11.529], [4.568, 6.218, 16.146], [9.908, 1.685, 14.369], [4.453, 6.018, 10.704], [0.103, 4.964, 12.695], [7.454, 5.545, 17.386], [0.879, 8.481, 17.733]]}, "run_times": ["melt and quench of 2 cells with the learned potential PET-MAD, 64 runs (164 atoms): 2,374 to 6,176 s each on 4 vCPUs (AMD EPYC, Intel Xeon).", "r²SCAN relaxation, 128 runs (164 atoms): 116 to 1,543 s each on 16 vCPUs (AMD EPYC, Intel Xeon).", "HSE06 single point, 4 runs (164 atoms): 417 to 856 s each on 16 vCPUs (AMD EPYC, Intel Xeon)."]}